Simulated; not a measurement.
{"formula": "PbMoO4", "space_group": "I4_1/a", "property": "the optical frequencies, with the atoms that move in each", "method": {"name": "lattice dynamics at Γ, starting from the crystal as relaxed in HSE06+D3", "program": "our DFT code", "run_in": "HSE06+D3", "as_run": ["Our DFT code calculated the vibrations at Γ by perturbation theory in HSE06+D3, for the relaxed crystal. The force constants come from a coarser k-mesh than usual, and are corrected by the change that r²SCAN shows between the two."], "in_general": "The harmonic frequencies at the zone centre of the primitive cell are calculated in the ground state's own method and magnetic order, for a metal or an insulator. They leave out the longitudinal shift, anharmonicity and the rest of the zone, so they can't show that a crystal is stable. Against 15 or more crystals' measurements, r²SCAN's and HSE06's highest frequency was typically 2 or 3% off, more if soft. Our DFT code gives the force constants, or VASP the forces on displaced atoms, from which our own scripts take them. The scripts impose the crystal's symmetry and the acoustic sum rule, and find the modes."}, "notes": ["Our DFT code calculated the vibrations at Γ by perturbation theory in HSE06+D3, for the relaxed crystal. The force constants come from a coarser k-mesh than usual, and are corrected by the change that r²SCAN shows between the two."], "caution": "Some of these results are doubtful; see the notes after them.", "structure": {"origin_choice": 2, "cell": {"a": 5.41, "c": 11.978}, "sites": [["Pb", "4a", 0, 0.25, 0.125], ["Mo", "4b", 0, 0.25, 0.625], ["O", "16f", 0.1383, 0.0168, 0.7061]], "relaxed_in": "HSE06+D3", "starting_structure": "a measured one from the Crystallography Open Database"}, "values": {"lowest_optical_vibration_at_Γ_in_cm⁻¹": 64, "highest_vibration_at_Γ_without_the_longitudinal_shift_in_cm⁻¹": 925}, "notes_on_the_results": {"notes": ["Optical vibrations at Γ in cm⁻¹, each with the element that has the largest share of its kinetic energy: 64 (×2, 97% Pb), 71 (43% Pb), 75 (100% Pb), 80 (71% Mo), 87 (×2, 37% Pb), 112 (×2, 92% O), 113 (×2, 49% Mo), 182 (100% O), 202 (×2, 82% O), 223 (100% O), 264 (85% O), 307 (×2, 81% O), 325 (100% O), 327 (100% O), 367 (97% O), 370 (×2, 92% O), 383 (96% O), 403 (100% O), 782 (×2, 76% O), 787 (81% O), 790 (×2, 76% O), 808 (74% O), 925 (100% O), 925 (100% O). In a polar crystal these are the transverse frequencies.", "Each element's frequency in cm⁻¹, if one of its atoms moved in every primitive cell, all in step, with the other atoms held, as a root mean square over sites and directions: Pb 70, Mo 406 and O 495. The root mean square of all the frequencies at Γ, with the three acoustic ones as zero, is 438 cm⁻¹."], "on_the_method": {"caveats": ["D3's coefficients change steeply with this crystal's size, which may have given it a false cell, energy, modulus or magnetic order."]}}, "run_times": {"this_calculation": ["Our DFT code, HSE06+D3 DFPT Γ-point phonons with their ground state (12 atoms, 32 k-points): 5.8 min on 16 vCPUs (Intel Xeon).", "Our DFT code, r²SCAN DFPT Γ-point phonons with their ground state, 2 runs (12 atoms): 2.2 min (32 k-points) and 4.2 min (75 k-points) on 16 vCPUs (Intel Xeon).", "Together these used 3.2 vCPU-hours."]}}